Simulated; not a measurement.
{"formula": "SrSc2S4", "space_group": "Pnma", "property": "lattice thermal conductivity", "of": {"temperature_K": 600}, "method": {"name": "the phonons' Boltzmann equation with three-phonon, four-phonon and isotope scattering, and wave-like tunnelling between branches, on forces from r²SCAN", "program": "The DFT code, phono3py 4.13 and FourPhonon 1.3, with our own scripts for the force constants", "known_error": "In our test of r²SCAN near 300 K on 44 crystals that are bonded in three dimensions, it lay typically 13% above single crystals' measured values and 50% above polycrystals', and one in ten was off by a factor of 2."}, "notes": ["The conductivity is a mean over directions, for the perfect lattice as it is at 0 K, whether or not that survives to this temperature.", "The force constants were fitted to the forces in 50 randomly displaced supercells, with Born charges found by perturbation theory with r²SCAN.", "The strongest bonds set the cubic forces' share, which says little of a loosely held atom.", "The carriers' medians are weighted by the heat that each mode carries, and that of the free path needn't be the product of the other two. These medians follow whichever modes still carry the heat, so more scattering can raise them.", "Branches are counted from the lowest at each wavevector.", "The phonons' mesh has 195 wavevectors, and a listed mode's share of the heat is that of all its equivalent wavevectors together. The modes nearest Γ also stand for the longer waves that the mesh misses, so their shares, and those of the lowest frequencies, depend on the mesh.", "Tunnelling between branches is in the conductivity, and is left out of the shares of the heat and of the medians.", "The grains' walls are taken to scatter every phonon. The values by axis within one grain have the bulk crystal's tunnelling.", "An element's sites are numbered in the order in which the structure lists them.", "Wavevectors q are in the reciprocal axes of the conventional cell.", "The remaining notes are on the crystal's structure and ground state.", "The gap in r²SCAN is typically 20 to 30% too narrow, by our tests."], "values": {"conductivity_W_per_m_K": 2.0, "conductivity_by_axis_W_per_m_K": {"a": 1.5, "b": 3.0, "c": 1.5}, "isotopically_pure_conductivity_W_per_m_K": 2.0, "conductivity_in_100_nm_grains_W_per_m_K": 1.7, "conductivity_by_axis_within_one_100_nm_grain_W_per_m_K": {"a": 1.3, "b": 2.6, "c": 1.3}, "frequency_below_which_heat_is_carried_in_100_nm_grains_cm-1": {"50%": 76, "90%": 205}, "percent_of_heat_by_the_lowest_three_branches_in_100_nm_grains": 42, "lattice_thermal_diffusivity_mm2_per_s": 1.1, "isochoric_heat_capacity_MJ_per_m3_K": 1.86, "heat_carriers": {"median_free_path_nm": 11, "median_speed_km_per_s": 3.0, "median_lifetime_ps": 3.2, "percent_of_heat_capacity_that_carries_half_the_heat": 0.96}, "frequency_below_which_heat_is_carried_cm-1": {"50%": 67, "90%": 188}, "percent_of_heat_by_frequency_cm-1": {"0 to 50": 35, "50 to 100": 33, "100 to 150": 17, "150 to 200": 7, "200 to 250": 3, "250 to 300": 2, "over 300": 3}, "percent_of_heat_by_branch": {"1": 17, "2": 20, "3": 13, "4": 4, "5": 7, "6": 2, "7 to 84": 38}, "modes_that_carry_the_most_heat": [{"branch": 3, "at": "q = (0, 1/13, 0)", "equivalent_wavevectors": 2, "frequency_cm-1": 44, "speed_km_per_s": 6.3, "lifetime_ps": 15, "percent_of_heat": 4.7}, {"branch": 2, "at": "q = (0, 1/13, 1/3)", "equivalent_wavevectors": 4, "frequency_cm-1": 38, "speed_km_per_s": 3.4, "lifetime_ps": 16, "percent_of_heat": 2.8}, {"branch": 2, "at": "q = (1/5, 1/13, 1/3)", "equivalent_wavevectors": 8, "frequency_cm-1": 43, "speed_km_per_s": 3.4, "lifetime_ps": 8.5, "percent_of_heat": 2.6}, {"branch": 3, "at": "q = (1/5, 1/13, 0)", "equivalent_wavevectors": 4, "frequency_cm-1": 54, "speed_km_per_s": 5.9, "lifetime_ps": 5.5, "percent_of_heat": 2.5}, {"branch": 3, "at": "q = (1/5, 0, 0)", "equivalent_wavevectors": 2, "frequency_cm-1": 34, "speed_km_per_s": 5.9, "lifetime_ps": 12, "percent_of_heat": 2.5}, {"branch": 5, "at": "q = (1/5, 0, 1/3)", "equivalent_wavevectors": 4, "frequency_cm-1": 61, "speed_km_per_s": 5.3, "lifetime_ps": 5.5, "percent_of_heat": 2.4}, {"branch": 2, "at": "q = (1/5, 1/13, 0)", "equivalent_wavevectors": 4, "frequency_cm-1": 33, "speed_km_per_s": 3.6, "lifetime_ps": 13, "percent_of_heat": 2.1}, {"branch": 5, "at": "q = (0, 1/13, 1/3)", "equivalent_wavevectors": 4, "frequency_cm-1": 67, "speed_km_per_s": 5.8, "lifetime_ps": 3.7, "percent_of_heat": 1.9}], "heat_capacity_weighted_anharmonic_linewidth_percent_of_frequency": 3.2, "cubic_forces_at_classical_thermal_displacements_percent_of_harmonic": 24, "four_phonon_percent_of_heat_carrying_phonons_scattering": 10, "tunnelling_percent_of_conductivity": 21}, "structure": {"cell": {"a": 11.692, "b": 3.793, "c": 13.707}, "sites": [["Sr", "4c", 0.2392, 0.25, 0.1661], ["Sc", "4c", 0.0598, 0.25, 0.3903], ["Sc", "4c", 0.0811, 0.25, 0.9014], ["S", "4c", 0.0863, 0.25, 0.5747], ["S", "4c", 0.2964, 0.25, 0.8398], ["S", "4c", 0.3777, 0.25, 0.5269], ["S", "4c", 0.4721, 0.25, 0.2844]], "relaxed_in": "r²SCAN", "starting_structure": "a measured one from the Crystallography Open Database"}, "ground_state": {"method": "r²SCAN", "program": "dft", "energy_above_hull_meV_per_atom": 0, "magnetic_order": "none"}, "notes_on_the_results": {"notes": ["The conductivity would be 10% higher without four-phonon scattering, and unchanged in the relaxation-time approximation.", "Our own correction for the longest sound waves, which phono3py's mesh samples poorly, gives 11% of the conductivity.", "Tunnelling isn't calculated again for the mean values without four-phonon scattering, with one isotope of each element and in grains, but is held at 0.41 W/(m K).", "By the fitted force constants, the lowest optical mode at Γ is 69 cm⁻¹, moving the atoms mostly along a, with 42% of its kinetic energy on Sr, 32% on S (13% on S4) and 26% on Sc (17% on Sc1); and the lowest mode of the waves that double the cell, at q = (0, 0, 1/2), is 39 cm⁻¹, moving the atoms mostly along a, with 40% of its kinetic energy on S (10% on S1 and 10% on S4), 31% on Sr and 29% on Sc (15% on Sc1 and 14% on Sc2). Under 40 cm⁻¹ the fit can be off by tens of cm⁻¹, and can hide a weak instability.", "A separate calculation of its harmonic spectrum, by frozen waves, found no imaginary mode at its own wavevectors."]}, "run_times": {"this_property": ["Drawing of randomly displaced supercells: 2 s on 4 vCPUs (AMD EPYC).", "r²SCAN single point, 54 runs: from 22 s (84 atoms, 5 k-points) to 86 s (140 atoms, 2×2×2 k-mesh) on 16 vCPUs (AMD EPYC), summing to 37 min.", "r²SCAN DFPT permittivity and Born charges with their ground state (28 atoms, 24 k-points, further k-points of its own for the field's response): 60 s on 16 vCPUs (AMD EPYC).", "phono3py and FourPhonon, phonon Boltzmann transport with three-phonon scattering and randomly sampled four-phonon processes, after a fit of force constants to given forces (28 atoms, 195 three-phonon q-points): 7.1 min on 16 vCPUs (AMD EPYC).", "Together these used 12 vCPU-hours."]}}